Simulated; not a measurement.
{"formula": "CeAgBr6", "space_group": "P-1", "property": "refractive index and optical absorption", "method": {"name": "r²SCAN+rVV10 by independent particles, moved to HSE06's gap, without excitons, local fields, phonons or spin–orbit coupling", "program": "dft", "known_error": "We have no test on magnets, and in our tests on 54 other crystals with direct gaps over 1.2 eV, it missed the refractive index measured below the gap by 3% on average."}, "notes": ["The onsets share the error of HSE06's gap. We have no test on such magnets, and in our tests on 44 magnetic insulators of 3d metals HSE06 missed the measured gap by 0.7 eV on average.", "The remaining notes are on the crystal's structure and ground state.", "r²SCAN leaves the 4f electron of trivalent Ce at the Fermi level, which can make an insulator a metal. A partly filled 4f shell has several states in r²SCAN, and a calculation can end in one that is up to 0.1 eV per atom above the lowest.", "r²SCAN+rVV10 can choose the wrong magnetic order, or give one to a crystal that really has none."], "caution": "The crystal's structure or ground state is in some doubt; see the notes after the results.", "structure": {"cell": {"a": 6.583, "b": 6.62, "c": 6.946, "alpha": 78, "beta": 86.72, "gamma": 61.86}, "sites": [["Ag", "1a", 0, 0, 0], ["Ce", "1b", 0, 0, 0.5], ["Br", "2i", 0.0168, 0.3173, 0.7106], ["Br", "2i", 0.3018, 0.0335, 0.2044], ["Br", "2i", 0.354, 0.6575, 0.7483]], "relaxed_in": "r²SCAN+rVV10", "starting_structure": "a calculated one from the Alexandria database"}, "values": {"refractive_index_at_long_wavelengths": 3.13, "electronic_permittivity": 11.1, "refractive_index_at_589_nm": 1.92, "refractive_index_at_589_nm_by_polarisation": {"at 47° from b": 1.14, "at 38° from c": 2.15, "at 25° from a": 2.45}, "birefringence_at_long_wavelengths": 2.574, "birefringence_at_589_nm": 1.315, "abbe_number": null, "onset_of_direct_absorption_at_1_per_μm_eV": 1.01, "onset_above_band_gap_eV": 0.02, "onset_of_direct_absorption_at_10_per_μm_eV": 1.01, "direct_absorption_at_589_nm_per_μm": 16, "efficiency_of_an_ideal_solar_cell_0.5_μm_thick_by_direct_absorption_percent": 30.8}, "ground_state": {"method": "r²SCAN+rVV10", "program": "dft", "energy_above_hull_meV_per_atom": 56, "magnetic_order": "antiferromagnetic"}, "notes_on_the_results": {"notes": ["Every transition is moved up by 0.71 eV, which makes the least direct gap 1.01 eV, as in HSE06. That is also its band gap, to within 0.02 eV.", "The transition across r²SCAN+rVV10's least direct gap is weak: its Kane energy 2|p|²/m is 0.33 eV, as a mean over polarisations. No transition at that point up to 3.0 eV higher has a mean Kane energy of 1 eV. But absorption is strong just above that gap, so the transition across the least direct gap doesn't describe the edge.", "Up to 8 eV, the mean ε₂, smoothed by 0.1 eV, has peaks of 34 at 1.1 eV, 3.5 at 1.9 eV, 4.0 at 2.4 eV and 3.6 at 6.2 eV.", "Light of 589 nm lies above the direct gap, so the index there is the real part of a complex one, which we haven't tested and which can change fast with the wavelength. The mean index doesn't rise from 656 nm to 486, where it is 2.14 and 1.79, so it has no Abbe number.", "The mean indices, the absorption, its onsets and the efficiency are from n and k averaged over the three principal polarisations, whose permittivities are the eigenvalues of the complex tensor. The electronic permittivity is the mean of those eigenvalues in the static limit, and so needn't be the mean index squared. At 589 nm the three polarisations have indices of 1.15, 2.22 and 2.40, and coefficients 4πk/λ of 30, 3.7 and 14 per μm. The principal polarisations aren't all linear here, so their indices differ from those of linear ones, which give the birefringence. Where the polarisations differ much, a real film or powder can be far from their mean, depending on its grains' size and orientation. Strong transitions at lower photon energies push at least one polarisation's ε₁ near or below zero there. Local fields and those transitions' lifetimes would move and weaken that resonance, so the values at this wavelength are only rough.", "Sunlight (AM1.5G) offers 48.5 mA/cm² above the band gap of 1.00 eV, of which a film 500 nm thick on a mirror, with no reflection at its front, absorbs 47.4. With only the radiative loss of a perfect absorber with that gap, a film's efficiency would be 30.8%. That is as uncertain as the absorption near the edge.", "The shift exceeds the gap that it corrects, so the strength of the absorption near the edge is uncertain. Where that absorption is strong, the index is uncertain too, even at long wavelengths. In a magnet one shift for all transitions is crude, and those within an ion's own shell, which colour many such crystals, are missing. Local fields would lower the index and the absorption most for light polarised perpendicular to its chains. r²SCAN+rVV10 misplaces the f levels of Ce, so the transitions from or to them are unreliable.", "The remaining notes are on the crystal's structure and ground state.", "The crystal's relaxation began in space group C2/m with 8 atoms in the primitive cell, and didn't keep that symmetry.", "Against the structure on which the magnetic orders were first compared, the lowest one's relaxation strains the crystal by up to 8.3% and shifts atoms by up to 0.33 Å.", "In r²SCAN+rVV10, a gap as narrow as this crystal's is often half the real one, or less.", "Its Ce comes out tetravalent, with no moment, which is doubtful in a compound without N, O, F or Cl: in our tests Ce was trivalent in all 30 such compounds that had a gap and a measured structure, though most of their formulas ask for that. So the real crystal, if it exists, may have moments on Ce, and then a narrower gap or none, whatever the method's usual error."]}, "run_times": {"this_property": ["HSE06 single point with band energies (16 atoms, 18 k-points, bands at 12 k-points, spin-polarised): 12 min on 32 vCPUs (Intel Xeon).", "PBEsol+U single point (16 atoms, 8 k-points, spin-polarised): 18 s on 4 vCPUs (Intel Xeon).", "HSE06 single point (16 atoms, 18 k-points, spin-polarised): 5.0 min on 32 vCPUs (Intel Xeon).", "r²SCAN+rVV10 single point with independent-particle optics, 2 runs (16 atoms, 224 k-points, spin-polarised): 89 s (1 k-point for the optics, 46 empty bands) and 3.5 h (114 empty bands, k·p interpolation between the k-points) on 16 vCPUs (AMD EPYC).", "Together these used 64 vCPU-hours."]}}